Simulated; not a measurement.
{"formula": "C12H6CdF2N2O4", "space_group": "C2/c", "property": "electric field gradients and quadrupole couplings", "method": {"name": "r²SCAN+rVV10", "program": "dft", "known_error": "In our tests on 74 crystals, 83 quadrupole couplings of various elements lay typically 10% from the measured ones, and within 25% four times in five, though small ones can be far off."}, "notes": ["The gradients are for atoms at rest. Vzz is the tensor's principal value of largest size. A coupling is the size of eQVzz/h, for the isotope's tabulated quadrupole moment Q (Stone, IAEA, INDC(NDS)-0833, 2021). A site's number counts its element's sites in the structure's order.", "Our tests had no ²H, and no ¹⁴N in a molecule. Where water or a CH₃, NH₃ or NH₄ group turns, a measured coupling is an average, and can be far smaller.", "The remaining notes are on the crystal's structure and ground state.", "The gap in r²SCAN+rVV10 is typically 20 to 30% too narrow, by our tests."], "caution": "Some of these results are doubtful; see the notes after them.", "values": {"sites": {"Cd": {"Vzz_1e21_V_per_m2": -5.44, "asymmetry": 0.04}, "C1": {"Vzz_1e21_V_per_m2": 2.86, "asymmetry": 0.85}, "C2": {"Vzz_1e21_V_per_m2": -4.29, "asymmetry": 0.81}, "C3": {"Vzz_1e21_V_per_m2": 3.45, "asymmetry": 0.2}, "C4": {"Vzz_1e21_V_per_m2": 3.1, "asymmetry": 0.89}, "C5": {"Vzz_1e21_V_per_m2": 3.56, "asymmetry": 0.13}, "C6": {"Vzz_1e21_V_per_m2": 2.58, "asymmetry": 0.25}, "O1": {"Vzz_1e21_V_per_m2": -14.3, "asymmetry": 0.48, "isotope": "17O", "quadrupole_coupling_size_MHz": 8.88, "highest_NQR_line_MHz": 2.56}, "O2": {"Vzz_1e21_V_per_m2": -12.8, "asymmetry": 0.64, "isotope": "17O", "quadrupole_coupling_size_MHz": 7.95, "highest_NQR_line_MHz": 2.23}, "N": {"Vzz_1e21_V_per_m2": -7.23, "asymmetry": 0.2, "Vzz_axis": "at 58° to its shortest bond (to C)", "isotope": "14N", "quadrupole_coupling_size_MHz": 3.57, "highest_NQR_line_MHz": 2.86}, "H1": {"Vzz_1e21_V_per_m2": 2.83, "asymmetry": 0.09, "isotope": "2H", "quadrupole_coupling_size_MHz": 0.196, "highest_NQR_line_MHz": 0.151}, "H2": {"Vzz_1e21_V_per_m2": 2.84, "asymmetry": 0.05, "isotope": "2H", "quadrupole_coupling_size_MHz": 0.196, "highest_NQR_line_MHz": 0.15}, "H3": {"Vzz_1e21_V_per_m2": 2.73, "asymmetry": 0.03, "isotope": "2H", "quadrupole_coupling_size_MHz": 0.189, "highest_NQR_line_MHz": 0.143}, "F": {"Vzz_1e21_V_per_m2": 27.8, "asymmetry": 0.18}}}, "structure": {"cell": {"a": 15.436, "b": 8.764, "c": 8.989, "beta": 114.13}, "sites": [["Cd", "4e", 0, 0.118, 0.25], ["C", "8f", 0.0718, 0.3129, 0.0118], ["C", "8f", 0.1343, 0.3864, 0.9611], ["C", "8f", 0.1412, 0.1213, 0.6558], ["C", "8f", 0.1915, 0.2829, 0.2677], ["C", "8f", 0.2278, 0.4103, 0.0649], ["C", "8f", 0.2428, 0.1427, 0.7759], ["O", "8f", 0.0831, 0.0817, 0.713], ["O", "8f", 0.1228, 0.1486, 0.508], ["N", "8f", 0.1009, 0.2614, 0.1644], ["H", "8f", -0.0008, 0.292, 0.9282], ["H", "8f", 0.2109, 0.2384, 0.3889], ["H", "8f", 0.2226, 0.0333, 0.9744], ["F", "8f", 0.1028, 0.4316, 0.8051]], "relaxed_in": "r²SCAN+rVV10", "starting_structure": "a measured one from the Crystallography Open Database"}, "ground_state": {"method": "r²SCAN+rVV10", "program": "dft", "energy_above_hull_meV_per_atom": 282, "magnetic_order": "none"}, "notes_on_the_results": {"notes": ["By Löwdin's projections, N's p orbital along the axis of Vzz holds 1.59 electrons, and the two across it 1.18 each on average. These counts move charge from anions to cations, so they compare only between sites with like neighbours, and to about 0.03 electron. In our tests such counts followed large changes of a gradient, but not always those of about 10%.", "Where the asymmetry is near 1, Vzz's sign and axis say little.", "The remaining notes are on the crystal's structure and ground state.", "Its volume ends 6% smaller and its cell's b ends 7% shorter than in the measured structure from which it began."]}, "run_times": {"this_property": ["r²SCAN+rVV10 single point with electric field gradients (54 atoms, 72 k-points): 23 s on 16 vCPUs (AMD EPYC).", "r²SCAN+rVV10 single point (54 atoms, 72 k-points): 32 s on 16 vCPUs (AMD EPYC).", "Together these used 15 vCPU-minutes."]}}